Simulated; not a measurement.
{"formula": "RhAg4Zn5", "space_group": "P4/mmm", "property": "plasma frequency and Fermi velocity", "method": {"name": "r²SCAN", "program": "The DFT code and BoltzTraP2 26.3.1", "known_error": "In our tests on 28 metals, its plasma frequencies missed the measured ones by 13% in the median and were mostly too high, most of all in the magnets Fe and FeSn, at 1.7 and 2.6 times the measured."}, "notes": ["BoltzTraP2 interpolated the bands from 344 irreducible k-points. The sums over the Fermi surface are at 300 K, without spin–orbit coupling. The plasma frequency is Drude's, unscreened. All electrons are taken to have one mean free path λ, which isn't calculated. Correlations that make electrons heavier are left out."], "structure": {"cell": {"a": 3.011, "c": 16.62}, "sites": [["Rh", "1a", 0, 0, 0], ["Ag", "2g", 0, 0, 0.1905], ["Ag", "2g", 0, 0, 0.3981], ["Zn", "1d", 0.5, 0.5, 0.5], ["Zn", "2h", 0.5, 0.5, 0.0865], ["Zn", "2h", 0.5, 0.5, 0.2943]], "relaxed_in": "r²SCAN", "starting_structure": "a calculated one from the Alexandria database"}, "values": {"plasma_frequency_eV": 6.91, "rms_fermi_velocity_1e5_m_per_s": 10.8, "resistivity_times_mean_free_path_1e-16_ohm_m2": 11.6, "lowest_plasma_frequency_eV": 6.54, "highest_plasma_frequency_eV": 7.09, "resistivity_times_mean_free_path_along_best_axis_1e-16_ohm_m2": 10.7, "resistivity_times_mean_free_path_along_worst_axis_1e-16_ohm_m2": 14.0}, "ground_state": {"method": "r²SCAN", "program": "dft", "energy_above_hull_meV_per_atom": 42, "magnetic_order": "none"}, "notes_on_the_results": {"notes": ["The plasma frequency is 7.09 eV in the ab plane and 6.54 along c, with a root mean square of 6.91. On their own k-mesh, these sums have 0.24 states per eV and atom at the Fermi level.", "The resistivity times λ is 10.7 × 10⁻¹⁶ Ω m² in the ab plane and 14.0 along c, with a harmonic mean of 11.6."]}, "run_times": {"this_property": ["r²SCAN single point with band energies (10 atoms, 324 k-points, bands at 63 k-points): 25 s on 4 vCPUs (Intel Xeon).", "r²SCAN single point with band energies, 4 runs (10 atoms, 324 k-points): from 10 s (bands at 156 k-points) to 17 s (bands at 320 k-points) on 16 vCPUs (AMD EPYC), summing to 58 s.", "BoltzTraP2, band interpolation and Boltzmann transport, 3 runs (10 atoms, 8 bands): from 13 s (344 irreducible k-points) to 15 s (156 irreducible k-points) on 4 vCPUs (AMD EPYC), summing to 43 s.", "Together these used 20 vCPU-minutes."]}}